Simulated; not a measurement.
{"formula": "LiNbO3", "space_group": "R3c", "property": "a dopant's or impurity's charge states, levels and formation energy", "of": {"defect": "interstitial K"}, "series": ["Guests between the atoms in LiNbO3 (R3c)", "K between the atoms in different crystals"], "results": {"r²SCAN": {"method": {"name": "r²SCAN supercell at one k-point, searched from several starting structures in PBEsol, corrected for its size, and set against HSE06's band edges, with the energies of the states that are stable or nearly so from a larger supercell of 190 atoms", "program": "VASP 6.6.1 for the supercells and the alignment of the band edges, and our DFT code for the host's permittivities, gap in HSE06 and competing phases, with our own scripts for the search, the relaxations and the size correction", "known_error": "As it's run here, against 10 measured levels of interstitials (all in Si or Ge), this method was 0.08 eV off on average, or 7% of the gap (18% at worst), where guessing mid-gap is 27% off. Any that it didn't find in the gap (2) count as at its edge. That passed our mark. The tests of the method as it's run here weren't blind: the calculation, and our rules for which values count, were refined after results on those cases had been seen, though nothing was fitted to them. Formation energies were checked only for 8 interstitial 3d metals in Si, and were 0.43 eV (16%) from measured ones on average, and mostly too low.", "formation_energies": "They are VASP's, all lowered by 0.23 eV, which is our DFT code's difference from it on single points at a charge of +1, each with its own elements. That is because VASP's PAW files here are lighter. At a charge of 0 the shifted energy still lies about 0.10 eV below our DFT code's."}, "values": {"host_band_gap_in_HSE06_eV": 5.03, "stable_charges": [1, 0], "further_charges_may_be_stable": true, "transition_levels": [{"charges": "+1/0", "above_valence_band_eV": null, "below_conduction_band_eV": null}], "formation_energy_with_fermi_level_at_valence_band_top_eV": {"+1": -1.28, "0": null}, "formation_energy_with_fermi_level_in_mid_gap_eV": 1.23, "growth_for_these_energies": {"favours_the_defect": "most", "chemical_potentials_from_elements_at_0_K_eV": {"K": -1.65}, "in_equilibrium_with": ["solid LiNbO₂ from the Materials Project", "solid Li₃NbO₄ from the Materials Project", "solid KNbO₃ from the Materials Project"]}, "unpaired_electrons": {"+1": 0, "0": 1}}, "bader_charges": {"method": "Bader's partition of r²SCAN's density in our DFT code, on VASP's structures and spins, in units of e. They are usually much smaller than formal charges.", "by_the_cell's_charge": {"+1": {"guest": 0.79, "nearest_neighbours": [{"element": "O", "count": 6, "mean_charge": -1.24, "in_the_perfect_crystal": -1.26}]}}}, "second_code": {"method": "Our DFT code repeated the stable states in r²SCAN as single points on VASP's structures and spins, with its own PAW files and its own energies of the elements. It then searched each for a lower electronic state, with the spin free and the atoms held. The structures, the band edges, any change in a larger supercell and any hydrogen-like estimate are taken from the first calculation, so those aren't checked. For a localised carrier only the closed shell at its structure was repeated, since its energy is taken from that.", "formation_energy_from_the_elements_in_mid_gap": {"dft_eV": -0.42, "difference_as_percent": -122.5}, "search_by_charge": {"+1": "It found no state more than 0.05 eV lower."}}}, "HSE06": {"method": {"name": "HSE06 supercell at one k-point, with the atoms relaxed from where r²SCAN left them after a search in PBEsol, and corrected for its size, with r²SCAN's changes of energy in a larger supercell of 190 atoms", "program": "Our DFT code, after the semilocal runs in VASP 6.6.1, with our own scripts for the search, the relaxations and the size correction", "known_error": "As it's run here, against 9 measured levels of interstitials (all in Si or Ge), this method was 0.13 eV off on average, or 12% of the gap (28% at worst), where guessing mid-gap is 26% off. Any that it didn't find in the gap (2) count as at its edge. That missed our pass mark, since it lacked over a fifth of the levels. It gave no value for 1 more. The tests of the method as it's run here weren't blind: the calculation, and our rules for which values count, were refined after results on those cases had been seen, though nothing was fitted to them."}, "values": {"host_band_gap_eV": 5.13, "stable_charges": [1, 0], "further_charges_may_be_stable": true, "transition_levels": [{"charges": "+1/0", "above_valence_band_eV": 4.37, "below_conduction_band_eV": 0.76}]}}, "DD-RSH-CAM": {"method": {"name": "DD-RSH-CAM supercell at one k-point, with the atoms relaxed from where r²SCAN left them after a search in PBEsol, and corrected for its size, with r²SCAN's changes of energy in a larger supercell of 190 atoms", "program": "Our DFT code, after the semilocal runs in VASP 6.6.1, with our own scripts for the search, the relaxations and the size correction", "known_error": "As it's run here, against 9 measured levels of interstitials (all in Si or Ge), this method was 0.23 eV off on average, or 20% of the gap (54% at worst), and mostly too high, where guessing mid-gap is 26% off. Any that it didn't find in the gap (2) count as at its edge. That missed our pass mark, since it lacked over a fifth of the levels. It gave no value for 1 more. The tests of the method as it's run here weren't blind: the calculation, and our rules for which values count, were refined after results on those cases had been seen, though nothing was fitted to them."}, "values": {"host_band_gap_eV": 6.19, "stable_charges": [1, 0], "further_charges_may_be_stable": true, "transition_levels": [{"charges": "+1/0", "above_valence_band_eV": 5.12, "below_conduction_band_eV": 1.08}]}}}, "formation_energy_from_the_elements_in_mid_gap": {"about": "The guest comes from its element at 0 K, and any atom that it replaces returns to its own, so no compound limits their chemical potentials. The Fermi level is in the middle of HSE06's gap, and each method has its own lowest charge there. The elements have r²SCAN's structures and magnetic orders in each method, but for weak moments and moves worth under 0.05 eV, and any change that r²SCAN found in a larger supercell is added in each. Unless it's noted otherwise, the r²SCAN and rev-vdW-DF2 values are VASP's, shifted by our DFT code's difference from it on single points in r²SCAN. The HSE06 value comes from the same code and supercells as its levels, with no dispersion forces. The rev-vdW-DF2 value comes from single points in VASP on r²SCAN's structures and spins, at each charge within 0.5 eV of the lowest in r²SCAN. HSE06's and rev-vdW-DF2's formation energies haven't been checked against measurements. The shift of VASP's values is 0.23 eV downwards.", "r²SCAN": {"program": "VASP, shifted towards our DFT code", "charge": 1, "energy_eV": -0.42}, "HSE06": {"program": "our DFT code", "charge": 1, "energy_eV": -0.2, "by_charge_with_fermi_level_at_valence_band_top_eV": {"+1": -2.76, "0": 1.61}}, "rev-vdW-DF2": {"program": "VASP, shifted towards our DFT code", "charge": 1, "energy_eV": -0.4}, "agreement": {"on_the_sign": "they agree", "spread_eV": 0.22, "spread_as_percent_of_the_mean_size": 65}}, "explaining_quantities": {"about": "These are for the first supercell, and the charges that came out stable, except those whose energy is only an estimate. Each functional relaxes from the last one's structure, and stops once it's predicted to gain under 8 meV more (16 in r²SCAN, after its first step), so distances may be a few hundredths of an Å off its own minimum, or still the last one's. One k-point can split bonds that should be equal, by as much as 6% for a soft centre in a narrow gap, and so a splitting of that size doesn't show a real distortion. A guest's move off its site may be false too. Orbitals are Kohn–Sham ones at the supercell's one k-point, which misses the band edges, and count from that functional's own valence-band top with no correction for the cell's charge, so they aren't transition levels. The nearest atoms needn't all be bonded.", "host_band_edges_on_r²SCAN's_structure_with_the_mean_potentials_aligned": {"r²SCAN": {"valence_band_top_eV": 0.0, "conduction_band_bottom_eV": 3.94}, "HSE06": {"valence_band_top_eV": -0.71, "conduction_band_bottom_eV": 4.32}}, "host_static_permittivity_in_r²SCAN_principal_values": [24.3, 39.6, 39.6], "r²SCAN": {"moments_and_shares": "within VASP's atomic spheres", "by_charge": {"+1": {"nearest_atoms_Å": {"O": [2.3, 2.3, 2.31, 2.65, 2.65, 2.68]}, "largest_move_of_a_host_atom_Å": 3.03, "the_cell's_moment_μB": 0, "highest_filled_orbital": {"eV": 0.21, "percent_on_the_guest": 3}, "lowest_empty_orbital": {"eV": 3.77, "percent_on_the_guest": 0}}, "0": {"is_settled": false, "nearest_atoms_Å": {"O": [2.29, 2.29, 2.3, 2.65, 2.66, 2.69]}, "largest_move_of_a_host_atom_Å": 3.0, "percent_of_the_trapped_carrier_on_the_guest": 0}}}, "HSE06": {"moments_and_shares": "Hirshfeld's and Voronoi's, in our DFT code", "by_charge": {"+1": {"nearest_atoms_Å": {"O": [2.31, 2.31, 2.31, 2.66, 2.66, 2.69]}, "largest_move_of_a_host_atom_Å": 3.03, "the_cell's_moment_μB": 0, "highest_filled_orbital": {"eV": 0.2, "percent_on_the_guest": 2}, "lowest_empty_orbital": {"eV": 5.08, "percent_on_the_guest": 0}}, "0": {"nearest_atoms_Å": {"O": [2.31, 2.32, 2.32, 2.68, 2.69, 2.7, 2.84]}, "largest_move_of_a_host_atom_Å": 3.07, "the_cell's_moment_μB": 1, "moment_on_the_guest_μB": 0.0, "highest_filled_orbital": {"eV": 4.15, "percent_on_the_guest": 0}, "lowest_empty_orbital": {"eV": 4.92, "percent_on_the_guest": 0}}}}, "DD-RSH-CAM": {"moments_and_shares": "Hirshfeld's and Voronoi's, in our DFT code", "by_charge": {"+1": {"nearest_atoms_Å": {"O": [2.33, 2.33, 2.33, 2.66, 2.66, 2.68, 2.91]}, "largest_move_of_a_host_atom_Å": 3.03, "the_cell's_moment_μB": 0, "highest_filled_orbital": {"eV": 0.16, "percent_on_the_guest": 2}, "lowest_empty_orbital": {"eV": 6.12, "percent_on_the_guest": 0}}, "0": {"nearest_atoms_Å": {"O": [2.33, 2.34, 2.35, 2.68, 2.7, 2.7, 2.84]}, "largest_move_of_a_host_atom_Å": 3.07, "the_cell's_moment_μB": 1, "moment_on_the_guest_μB": 0.01, "highest_filled_orbital": {"eV": 4.57, "percent_on_the_guest": 0}, "lowest_empty_orbital": {"eV": 5.96, "percent_on_the_guest": 0}}}}}, "structure": {"host": {"relaxed_in": "r²SCAN", "relaxed_by": "our DFT code", "cell": {"a": 5.138, "c": 13.884}, "sites": [["Li", "6a", 0, 0, 0], ["Nb", "6a", 0, 0, 0.2181], ["O", "18b", 0.0448, 0.3435, 0.2812]], "starting_structure": "a measured one from the Crystallography Open Database"}, "defect_in_r²SCAN": {"supercell_vectors_Å": [[-5.138, -8.899, 0.0], [-10.275, 0.0, 0.0], [-5.138, -2.966, -9.256]], "the_16_nearest_atoms_from_the_guest_by_charge_Å": {"+1": [["O", -2.28, 0.04, -0.23], ["O", 1.17, 1.97, -0.25], ["O", 1.02, -2.05, -0.28], ["O", 1.59, 0.18, 2.11], ["O", -0.66, -1.48, 2.1], ["O", -0.92, 1.39, 2.09], ["O", 1.6, -0.2, -2.43], ["O", -1.0, -1.36, -2.45], ["O", -0.71, 1.49, -2.49], ["O", -1.56, 2.71, -0.19], ["O", 3.15, 0.02, -0.17], ["Li", -0.02, 2.95, 1.18], ["Nb", 2.6, 1.52, 1.22], ["O", -1.59, -2.83, -0.17], ["Nb", 2.64, -1.57, -1.11], ["Nb", -2.64, 1.49, 1.23]], "0, not settled": [["O", 1.22, 1.92, -0.2], ["O", -2.28, 0.02, -0.23], ["O", 1.04, -2.03, -0.27], ["O", -0.64, -1.48, 2.1], ["O", 1.61, 0.16, 2.11], ["O", -0.89, 1.39, 2.13], ["O", 1.63, -0.18, -2.42], ["O", -0.98, -1.35, -2.45], ["O", -0.69, 1.49, -2.48], ["O", -1.57, 2.67, -0.16], ["Li", 0.01, 2.92, 1.16], ["O", 3.21, 0.01, -0.17], ["O", -1.57, -2.83, -0.18], ["Nb", 2.59, 1.52, 1.21], ["Nb", -2.61, 1.54, 1.19], ["Nb", 0.03, -3.03, 1.25]]}}}, "notes": {"on all the methods": ["Charges from +1 to −1 were calculated, in a supercell of 80 atoms whose images lie 10.3 Å apart. There, at one mean-value k-point, away from Γ, VASP relaxed 53 defect structures with PBEsol, and then, with r²SCAN, the best at each charge that the defect held. A relaxation stops, often at its first step in the second functional, once it is predicted to gain under 4 meV more in the first or 8 meV in the second (16 after its first step), and that gain is counted. One that runs out of steps may have up to 50 meV left. The size correction (after Kumagai and Oba) uses a static permittivity of 24 to 40 by axis. Of the structures in PBEsol, 40 began from random places, at charges of +1 and 0, and two of these came to no usable end. An earlier best structure at each such charge was also relaxed further in PBEsol, towards a tolerance of 0.2 meV. Where PBEsol left other forms near the best there, the lowest few were relaxed in r²SCAN too. That stage found no clearly lower state that is counted.", "Only its likeliest places and some random ones were calculated, so a lower one may have been missed.", "A guest that takes a host atom's site, and leaves that atom between the others, can count as this defect too, but the search often misses such forms. The values aren't compared with those of the two as separate defects, which may cost less.", "At a charge of +1 and 0 it has in effect taken one Li's site in the first supercell, so the atom without a site is the host's.", "Only the nearest neighbours are listed, so longer bonds may be left out.", "Every value leaves out spin–orbit coupling, which in r²SCAN narrows the host's gap by 0.04 eV (1%).", "The host was relaxed with its symmetry kept. On a coarser k-mesh that both codes took, VASP's gap with the supercell's PAW files differs from our DFT code's in HSE06 by −0.108 eV (−2.2%), and in DD-RSH-CAM by −0.125 eV (−2.1%). The conduction-band bottom is set by our DFT code's gap, so depths below it from VASP's cells would change by as much against VASP's own.", "DD-RSH-CAM's share of exact exchange comes from the electronic permittivity in r²SCAN, and wasn't made self-consistent. Fitted to the screening in the random-phase approximation on r²SCAN's bands, its inverse range is 1.40 Å⁻¹.", "The search can still miss a lower structure. In 91 settled defects of a random sample, twelve further random starting structures at each charge that they held lowered the least energy at some Fermi level by over 0.1 eV in 11, in r²SCAN's first supercell. The median of those falls was 0.4 eV (17% of the gap), and the largest 1.9 eV. Counting unstable charges too, 27 of 424 states fell by over 0.1 eV. This record's search had one more round than was tested there, and how often that still misses a structure wasn't measured.", "To scale any error here, 0.1 eV is 2% of this crystal's gap in HSE06. The tests and other runs of ours that the methods' notes cite mostly used earlier builds of the programs."], "on r²SCAN": ["Aligned by the mean electrostatic potential, HSE06's valence-band top lies 0.71 eV below r²SCAN's, and its conduction-band bottom 0.38 eV above r²SCAN's, whose gap is 3.94 eV with the supercell's settings. Unless it is said below, a deep level stays put while those edges move, so its depth changes by that edge's shift.", "With r²SCAN, VASP also relaxed the states that are stable or nearly so in a larger supercell, of 190 atoms whose images lie 13.7 Å apart, and corrected them likewise. That changed their energies by −0.15 eV at +1, −0.07 eV at 0 and −0.30 eV at 0 with the electron trapped. The results include those changes, while the structures are the first cell's. Any other charge takes the change of the nearest one that was repeated without a trapped carrier. Counting from the valence-band top, the first cell alone gave (+1/0) at 4.52 eV. Not all of that is settled. A still larger cell might move (+1/0) and the formation energy by up to as much again, either way.", "It isn't known whether the defect can turn negative.", "At a charge of +1, it has 6 O at 2.30 to 2.68 Å, and one Li atom has moved 3.0 Å away from it. At a charge of 0 the defect has the localised electron. 45% of its orbital is on one Nb, with 25% in all on three more Nb nearby. The first Nb's 6 bonds to O, of 1.93 to 2.09 Å, change by between −0.03 and +0.10 Å.", "From its element at 0 K, whatever else that would form, it costs 1.65 eV less.", "The following capture's numbers are only for information, and aren't settled, since the energy of one of its two charges isn't. The atoms then move, by 1.3 amu^½ Å in mass-weighted distance, and give 0.58 eV to phonons, so the emission peaks at 3.79 eV. That relaxation includes its change of +0.05 eV from the first supercell to the larger one in r²SCAN, since that cell changed the two charges' energies unequally. Of the first supercell's 0.53 eV, 0.29 eV is the correction for the cell's size, mostly for the ions' polarisation beyond it. The motion and its forces are only those within the cell. By the forces that set off that motion, the phonons' mean energy is 84 meV, and so the Huang–Rhys factor is 6.9. That makes the band 0.52 eV wide at half its height in the cold, and 0.54 eV at 300 K. The two states' parabolas cross 6.2 eV up, which is the classical barrier to capture without light. Any error in HSE06's gap passes into these energies.", "At a charge of 0 the electron is loosely trapped. In our tests such ones came out up to 1.1 eV deeper than in HSE06, so that charge's energy and levels aren't settled.", "These numbers aren't settled, and are only for information. With the Fermi level at the valence-band top, the formation energy came out at 3.09 eV at a charge of 0. A localised carrier's energy is from an orbital of the distorted cell without it, and moves with its band edge from r²SCAN to HSE06.", "O₂ is taken as no richer than at 1000 K and 1 bar, and all else is at 0 K. With the Fermi level less than 1.28 eV above the valence-band top its energy is below zero, so it would form until it had pushed the Fermi level back.", "In such a compound of Nb, HSE06's gap may be too wide as well as too narrow, and the levels' depths err with it. The edges' error also passes into the formation energies of charged states, and of those with a shallow or localised carrier.", "The chemical potentials rest on energies at 0 K in r²SCAN, by our DFT code, of the elements, the host and any competing phases, each relaxed within its symmetry and searched for lower magnetic states in small cells. Those phases were picked from lists of known and predicted crystals by earlier calculations and learned potentials' estimates, so one may have been missed. Unmeasured cells that seem to be only the host with a little of the guest weren't counted."], "on HSE06": ["Our DFT code then relaxed the perfect cell and three of the defect's structures in HSE06, on the same lattice. The perfect cell's atoms moved by up to 0.06 Å, which gained 0.96 eV, and the defect's structures were given the same moves beforehand. The valence-band top and the gap of 5.13 eV are HSE06's by our DFT code for the crystal's own cell, whose atoms were relaxed likewise, but on a k-mesh and with its symmetry kept. That widened the gap by 0.10 eV.", "At each structure's end our DFT code searched for a lower electronic state, with the net spin free. The atoms were held in that search, so it can miss a state that is lower only once they have moved. For the states that count it found none more than 0.03 eV lower.", "With r²SCAN, VASP also relaxed the states that are stable or nearly so in a larger supercell, of 190 atoms whose images lie 13.7 Å apart, and corrected them likewise. That changed their energies by −0.15 eV at +1 and −0.30 eV at 0. HSE06 wasn't run in that cell, and its energies at those charges are given the same changes. A still larger cell might move a level by up to as much again, either way. Any other charge takes the change of the nearest one that was repeated without a trapped carrier. Where its own electron is spread and not trapped, that state takes the change of the one without it.", "No negative state was found to be stable in the gap (but no starting structure put a second electron into the first one's distortion).", "That study's energy at a charge of 0 isn't plain r²SCAN's, whose self-interaction tends to spread a carrier. The trapped electron's energy is taken from its orbital, as calculated in the same structure without that carrier. Not all of that study's levels are settled.", "At a charge of +1, it has 6 O at 2.31 to 2.69 Å, and one Li atom has moved 3.0 Å away from it. At a charge of 0, with one unpaired electron and 91% of the atoms' spin on eight Nb, it has 6 O at 2.31 to 2.70 Å, and one Li atom has moved 3.1 Å away from it.", "The defect's own relaxation in HSE06 gained 0.05 eV at +1 and 0.06 eV at 0. With self-interaction taken out, the study in r²SCAN traps an electron 0.66 eV from the conduction-band bottom, at a charge of 0. Methods can differ by half an eV or more on such a carrier, even on one structure.", "That relaxation includes its change of +0.05 eV from the first supercell to the larger one in r²SCAN, since that cell changed the two charges' energies unequally. Of the first supercell's 0.48 eV, 0.24 eV is the correction for the cell's size, mostly for the ions' polarisation beyond it. The motion and its forces are only those within the cell. By the forces that set off that motion, the phonons' mean energy is 50 meV, and so the Huang–Rhys factor is 11. That makes the band 0.38 eV wide at half its height in the cold, and 0.44 eV at 300 K. The two states' parabolas cross 6.9 eV up, which is the classical barrier to capture without light. Any error in HSE06's gap passes into these energies. Stiff modes rule the phonons' mean energy, so the Huang–Rhys factor is a lower bound. This hybrid's light, as it's calculated here, wasn't checked against measurement.", "In such a compound of Nb, HSE06's gap may be too wide as well as too narrow, and the levels' depths err with it."], "on DD-RSH-CAM": ["Our DFT code then relaxed the perfect cell and three of the defect's structures in DD-RSH-CAM, on the same lattice. The perfect cell's atoms moved by up to 0.08 Å, which gained 1.75 eV, and the defect's structures were given the same moves beforehand. The valence-band top and the gap of 6.19 eV are DD-RSH-CAM's by our DFT code for the crystal's own cell, whose atoms were relaxed likewise, but on a k-mesh and with its symmetry kept. That widened the gap by 0.16 eV. DD-RSH-CAM's share of exact exchange falls from 100% at short range to 20% at long range, which is the inverse of the crystal's electronic permittivity, and is half way between at 0.3 Å. Where a band edge is made of d levels whose shell isn't full, DD-RSH-CAM's gap can be far too wide: by 1 to 3 eV in the monoxides from MnO to NiO (Liu et al., 2020, J. Phys.: Condens. Matter 32, 015502). In our tests it is 0.7 eV too wide in TiO₂, whose shell is empty, and in LiCoO₂, whose cobalt has no moment, it is 6.5 eV where HSE06 gives 4.2.", "At each structure's end our DFT code searched for a lower electronic state, with the net spin free. The atoms were held in that search, so it can miss a state that is lower only once they have moved. For the states that count it found none more than 0.03 eV lower.", "With r²SCAN, VASP also relaxed the states that are stable or nearly so in a larger supercell, of 190 atoms whose images lie 13.7 Å apart, and corrected them likewise. That changed their energies by −0.15 eV at +1 and −0.30 eV at 0. DD-RSH-CAM wasn't run in that cell, and its energies at those charges are given the same changes. A still larger cell might move a level by up to as much again, either way. Any other charge takes the change of the nearest one that was repeated without a trapped carrier. Where its own electron is spread and not trapped, that state takes the change of the one without it.", "No negative state was found to be stable in the gap (but no starting structure put a second electron into the first one's distortion).", "That puts (+1/0) 0.66 eV below HSE06's conduction-band bottom. That study's energy at a charge of 0 isn't plain r²SCAN's, whose self-interaction tends to spread a carrier. The trapped electron's energy is taken from its orbital, as calculated in the same structure without that carrier. Not all of that study's levels are settled.", "At a charge of +1, it has 6 O at 2.33 to 2.68 Å, and one Li atom has moved 3.0 Å away from it. At a charge of 0, with one unpaired electron and 77% of the atoms' spin on six Nb, it has 7 O at 2.33 to 2.84 Å, and one Li atom has moved 3.1 Å away from it.", "The defect's own relaxation in DD-RSH-CAM gained 0.11 eV at +1 and 0.13 eV at 0. With self-interaction taken out, the study in r²SCAN traps an electron 0.66 eV from the conduction-band bottom, at a charge of 0. Methods can differ by half an eV or more on such a carrier, even on one structure.", "That relaxation includes its change of +0.05 eV from the first supercell to the larger one in r²SCAN, since that cell changed the two charges' energies unequally. Of the first supercell's 0.52 eV, 0.23 eV is the correction for the cell's size, mostly for the ions' polarisation beyond it. The motion and its forces are only those within the cell. By the forces that set off that motion, the phonons' mean energy is 53 meV, and so the Huang–Rhys factor is 11. That makes the band 0.41 eV wide at half its height in the cold, and 0.47 eV at 300 K. The two states' parabolas cross 9.1 eV up, which is the classical barrier to capture without light. Any error in DD-RSH-CAM's gap passes into these energies. Stiff modes rule the phonons' mean energy, so the Huang–Rhys factor is a lower bound. This hybrid's light, as it's calculated here, wasn't checked against measurement."]}, "run_times": ["HSE06 single point, with a search for lower states, in our DFT code, 2 runs (80 to 81 atoms): 97 to 359 s each on 8 vCPUs (AMD EPYC).", "HSE06 relaxation, with a search for lower states, in our DFT code, 5 runs (80 to 81 atoms): 281 to 1,241 s each on 8 vCPUs (AMD EPYC, Intel Xeon).", "HSE06 band edges of the host in our DFT code (10 atoms): 14 s on 16 vCPUs (AMD EPYC).", "HSE06 relaxation of the host's own cell in our DFT code (10 atoms): 31 s on 8 vCPUs (AMD EPYC).", "HSE06 band edges of the host in our DFT code (10 atoms): 104 s on 8 vCPUs (Intel Xeon).", "DD-RSH-CAM single point, with a search for lower states, in our DFT code, 2 runs (80 to 81 atoms): 147 to 384 s each on 8 vCPUs (AMD EPYC).", "DD-RSH-CAM relaxation, with a search for lower states, in our DFT code, 5 runs (80 to 81 atoms): 386 to 2,469 s each on 8 vCPUs (AMD EPYC, Intel Xeon).", "DD-RSH-CAM band edges of the host in our DFT code (10 atoms): 30 s on 16 vCPUs (AMD EPYC).", "DD-RSH-CAM relaxation of the host's own cell in our DFT code (10 atoms): 57 s on 8 vCPUs (AMD EPYC).", "DD-RSH-CAM band edges of the host in our DFT code (10 atoms): 84 s on 8 vCPUs (Intel Xeon).", "HSE06 single point of a reference in our DFT code (1 atoms): 16 s on 8 vCPUs (AMD EPYC).", "r²SCAN single point, with a search for lower states, in our DFT code, 3 runs (80 to 81 atoms): 29 to 81 s each on 8 vCPUs (AMD EPYC, Intel Xeon).", "r²SCAN single point of a reference in our DFT code (1 atoms): 4 s on 8 vCPUs (AMD EPYC)."]}